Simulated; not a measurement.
{"formula": "C5H6N4O", "space_group": "P2_1/c", "property": "spin–orbit splittings at the band edges", "method": {"name": "r²SCAN with spin–orbit coupling", "program": "dft", "known_error": "In our tests on 11 semiconductors with no atom heavier than tellurium, r²SCAN's split-off energies were typically 5% under the measured ones (in Carrier and Wei, arXiv:cond-mat/0403409), while its gaps are usually too narrow, and its spin splittings have had only one test against measurement (Sakano et al., arXiv:1205.3005)."}, "notes": ["The bands, and so the gap, were made self-consistent with spin–orbit coupling, with no atom moved.", "The crystal has an inversion, which with time reversal keeps every level twofold, so no band's spins are split.", "Coordinates of k are in the reciprocal axes of the conventional cell.", "The remaining notes are on the crystal's structure and ground state.", "In a crystal of molecules, the gap in r²SCAN+rVV10 was typically 35 to 45% narrower than by G₀W₀ in our tests."], "caution": "The crystal's structure or ground state is in some doubt; see the notes after the results.", "values": {"r²SCAN_gap_without_the_coupling_eV": 2.55, "r²SCAN_gap_with_the_coupling_eV": 2.55, "valence_top_at": "zone-boundary point k = (0.5, 0.5, −0.5)", "conduction_bottom_at": "zone-boundary point k = (0.5, 0, 0)", "valence_spin_splitting_meV": 0, "valence_spin_splitting_coefficient_α_eV_Å": 0, "conduction_spin_splitting_meV": 0, "conduction_spin_splitting_coefficient_α_eV_Å": 0}, "structure": {"cell": {"a": 7.184, "b": 7.926, "c": 10.031, "beta": 100.6}, "sites": [["C", "4e", 0.0855, 0.1416, 0.3439], ["C", "4e", 0.1259, 0.2245, 0.9332], ["C", "4e", 0.2426, 0.2412, 0.5564], ["C", "4e", 0.2595, 0.5351, 0.9964], ["C", "4e", 0.3298, 0.7083, 0.0284], ["H", "4e", -0.0023, 0.1593, 0.2446], ["H", "4e", 0.0719, 0.0991, 0.9071], ["H", "4e", 0.2879, 0.1603, 0.1305], ["H", "4e", 0.293, 0.7236, 0.331], ["H", "4e", 0.3779, 0.5705, 0.4422], ["H", "4e", 0.4592, 0.0776, 0.7437], ["O", "4e", 0.4656, 0.5892, 0.6621], ["N", "4e", 0.1512, 0.5139, 0.8743], ["N", "4e", 0.2995, 0.6771, 0.4261], ["N", "4e", 0.3099, 0.0867, 0.5886], ["N", "4e", 0.4097, 0.7415, 0.1524]], "relaxed_in": "r²SCAN+rVV10", "starting_structure": "a measured one from the Crystallography Open Database"}, "ground_state": {"method": "r²SCAN+rVV10", "program": "dft", "energy_above_hull_meV_per_atom": 282, "magnetic_order": "none"}, "notes_on_the_results": {"notes": ["Without the coupling, neither edge is a threefold level that lies clear of the other bands, so no split-off energy is given.", "The remaining notes are on the crystal's structure and ground state.", "Its volume ends 5% smaller than in the measured structure from which it began. The calculation leaves out thermal and zero-point expansion.", "Learned potentials relaxed some other structures of this formula and put them higher, and DFT didn't calculate them, so one may still be lower."]}, "run_times": {"this_property": ["r²SCAN single point, 2 runs (64 atoms): 8 s (72 k-points) and 15 s (24 k-points) on 16 vCPUs.", "r²SCAN single point with band energies, 2 runs (64 atoms, 24 k-points): 23 s (bands at 22 k-points) and 34 s (bands at 56 k-points) on 16 vCPUs (Intel Xeon).", "r²SCAN+SOC single point with band energies (64 atoms, 24 k-points, with a search for the band edges over many further k-points): 13 s on 16 vCPUs (AMD EPYC).", "Together these used 25 vCPU-minutes."]}}